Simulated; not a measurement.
{"formula": "Fe3Ir2Pt", "space_group": "P4/mmm", "property": "orbital make-up of the electronic states", "method": {"name": "r²SCAN, with Löwdin's projections of the states", "program": "our DFT code", "known_error": "In our tests on 61 crystals, our DFT code and VASP agreed within 0.05 eV on a centre and 1 point on a share nine times in ten, but another choice of orbitals often changes a share by 10 to 60% of itself, and typically moves a centre by 0.1 eV, or by 0.3 for an early metal's d and 0.7 for a metal's p."}, "notes": ["Our DFT code projects the states on free atoms' orbitals, made orthogonal by Löwdin's method, and our own script averages over energy, so counts and shares are approximate.", "A shell's centre is the mean energy of the middle 80% of its filled states, over all its element's atoms, and its marks are the means around their 10% and 90% points. Its count includes its share of the bonds, so a formally empty shell has one too.", "Energies are from the Fermi level, and states are counted down to −12 eV. A shell may have gaps between its marks, so its centre is a mean and needn't be a level. Weight in a distant band can pull a mark far out, and the centre too.", "Densities of states are of both spins, and are converged to about 5%, except beside narrow peaks and in dips. Those at the Fermi level are averaged over about 0.1 eV, so beside a steep edge they take in its tail.", "The rest of the states lies in shells that aren't named, such as most elements' outer s, or in no orbital, as between the atoms. Most metals' empty p shells aren't projected on, so their neighbours' counts and shares take in part of that weight.", "These states are calculated without spin–orbit coupling, which would split Ir 5d and Pt 5d.", "The remaining notes are on the crystal's structure and ground state.", "r²SCAN can give a metal moments that are too large, or that the real one lacks, and can choose the wrong order."], "values": {"filled_shells": {"Fe 3d": {"electrons_per_atom": 6.5, "centre_eV": -3.74, "lower_mark_eV": -5.8, "upper_mark_eV": -1.2}, "Ir 5d": {"electrons_per_atom": 8.1, "centre_eV": -3.44, "lower_mark_eV": -6.0, "upper_mark_eV": -1.0}, "Pt 5d": {"electrons_per_atom": 9.1, "centre_eV": -3.88, "lower_mark_eV": -6.1, "upper_mark_eV": -1.6}}, "states_at_the_fermi_level_per_eV_per_atom": 0.55, "mean_states_per_eV_per_atom_in_ranges_from_the_fermi_level": {"−1.5 to 0 eV": 0.82, "−0.3 to 0 eV": 0.42, "0 to 0.3 eV": 0.51, "0 to 1.5 eV": 1.17}, "shares_at_the_fermi_level_percent": {"Fe 3d": 49, "Ir 5d": 27, "Pt 5d": 8, "the rest": 15}, "states_at_the_fermi_level_per_eV_per_atom_of_its_element": {"Fe 3d": 0.54, "Ir 5d": 0.45, "Pt 5d": 0.25}}, "structure": {"cell": {"a": 2.792, "c": 10.407}, "sites": [["Fe", "1a", 0, 0, 0], ["Fe", "2g", 0, 0, 0.3254], ["Ir", "2h", 0.5, 0.5, 0.1652], ["Pt", "1d", 0.5, 0.5, 0.5]], "relaxed_in": "r²SCAN", "starting_structure": "a calculated one from the Alexandria database"}, "ground_state": {"method": "r²SCAN", "program": "our DFT code", "energy_above_hull_meV_per_atom": 0, "magnetic_order": "antiferromagnetic"}, "notes_on_the_results": {"notes": ["Within 1.5 eV of the Fermi level the density of states, per eV and atom and averaged over about 0.1 eV, is highest (2.22) at +1.35 eV. Within 1.5 eV of the Fermi level it is lowest (0.36) at +0.50 eV."]}, "run_times": {"this_property": ["Our DFT code, r²SCAN single point with density of states (12 atoms, 9×9×9 k-mesh, 17×17×17 k-mesh for the density of states, spin-polarised): 50 s on 16 vCPUs (AMD EPYC)."]}}